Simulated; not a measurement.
{"formula": "PuOF", "space_group": "P4/nmm", "property": "magnetic ground state among collinear orders", "method": {"name": "r²SCAN", "program": "dft", "known_error": "On compounds of Ce, Yb and the actinides in our tests, it told rightly whether a magnet has a net moment or is an antiferromagnet in 29 of 41, and gave moments to 30 of 43 that have no magnetic order."}, "notes": ["The moments are spins alone, and a site's is that within a sphere whose radius is about 0.4 of its atom's shortest bond.", "The values with spin–orbit coupling rest on a further run, with no atom moved and the spins started along c. All the others leave it out.", "A partly filled 5f shell has several states in r²SCAN, and a calculation can end in one that is up to 0.1 eV per atom above the lowest, with another gap and another ranking of the magnetic orders.", "The moments on plutonium are the spins alone, without the orbital moment, which opposes the spin and is usually as large or larger. The real moments on plutonium, and their order, may be quite different, or they may vanish. With five 5f electrons plutonium's real moment is about 1 μB at most, and with six it is zero, so a larger spin here doesn't mean a larger real moment.", "r²SCAN puts the filled 5f levels of plutonium too high and the empty ones too low, so the real gap may be much wider than r²SCAN's, as it was by 1.5 to 2 eV in our tests of three dioxides.", "The ground state's two gaps alone don't show whether spin–orbit coupling has inverted the bands."], "caution": "Some of these results are doubtful; see the notes after them.", "values": {"magnetic_order": "antiferromagnetic", "kind_of_order_is_decided_in_this_method": true, "net_moment_μB_per_formula_unit": 0.0, "site_moments_μB": {"Pu": [4.38, -4.38]}, "with_spin_orbit": {"sizes_of_spin_moments_μB": {"Pu": 4.21}}, "without_it_on_the_same_k_points": {"sizes_of_spin_moments_μB": {"Pu": 4.38}}, "list_of_orders_from_another_structure_or_filling": [{"order": "spins opposed in half of the Pu–Pu pairs at 3.74 Å, half at 4.28 Å and all at 5.69 Å", "energy_meV_per_magnetic_atom": -86}, {"order": "spins opposed in half of the Pu–Pu pairs at 3.74 Å, half at 4.28 Å and none at 5.69 Å", "energy_meV_per_magnetic_atom": -86}, {"order": "parallel spins", "energy_meV_per_magnetic_atom": 0}, {"order": "spins opposed in none of the Pu–Pu pairs at 3.74 Å and all at 4.28 Å", "energy_meV_per_magnetic_atom": 4.3}, {"order": "the ground state's order (spins opposed in all of the Pu–Pu pairs at 3.74 Å and all at 4.28 Å)", "energy_meV_per_magnetic_atom": 44}]}, "structure": {"origin_choice": 2, "cell": {"a": 3.975, "c": 5.724}, "sites": [["Pu", "2c", 0.25, 0.25, 0.2158], ["O", "2a", 0.75, 0.25, 0], ["F", "2b", 0.75, 0.25, 0.5]], "relaxed_in": "r²SCAN", "starting_structure": "a calculated one from the Materials Project"}, "ground_state": {"method": "r²SCAN", "program": "dft", "energy_above_hull_meV_per_atom": 0}, "notes_on_the_results": {"notes": ["By their coarse meshes of k-points, the list's energies can be several meV off.", "Spins are opposed in all of the Pu–Pu pairs at 3.74 Å and in none at 3.97 Å. The spins form alternating (001) layers, 2.5 to 3.3 Å apart.", "This is the lowest state found from eight collinear starts. The list's distances and energies, per Pu, are from rougher runs with fewer k-points, on the structure to which parallel spins first relaxed. With the two compared states relaxed and with the full k-points, this state lies 5.4 meV per Pu below parallel spins. The order that is lowest in the list ends 3.5 meV per Pu above this one. The list leaves out further states, from −59 up. In the list, the states at 0, +4.3 and +44 are metals.", "Parallel spins gain 95 meV per Pu by a distortion that changes the crystal's symmetry, to which an opposed order led, and the comparison allows for that. Much of that gain may come from another filling of the f orbitals, and not from the atoms' moves.", "A distortion to a lower symmetry strains the crystal by up to 1.7% and shifts atoms by up to 0.05 Å, which is averaged out in the structure that is given.", "The list is from before parallel spins gained 95 meV per Pu, so its differences hold much of that gain, and aren't couplings of the spins."]}}